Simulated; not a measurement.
{"formula": "CuNb2Te4", "space_group": "P3m1", "property": "Bader charges", "method": {"name": "r²SCAN+rVV10, with Bader's analysis of the density", "program": "our DFT code", "known_error": "In our tests on over 100 crystals, our DFT code's and VASP's mean charges of an element differed by 0.01 e in the median, and by about 0.3 e at most, in perchlorates, where our DFT code's match a calculation with all the electrons."}, "notes": ["Sites are numbered by element in the order of the structure's list, and are given only where an element's atoms differ by 0.05 e or more.", "A Bader charge is not an oxidation state: in a salt it's usually smaller, and in an alloy it also counts how the atoms share the space.", "Our own script averages the atoms' charges, and gives any maximum of the density on a bond between two like atoms of a non-metal or metalloid to those atoms.", "Electrons between the atoms, as in an electride, count as an atom's unless the density has a maximum there.", "The values leave out spin–orbit coupling."], "values": {"mean_charges_e": {"Cu": 0.19, "Nb": 1.15, "Te": -0.62}, "charges_of_unlike_sites_e": {"Nb1": 1.13, "Nb2": 1.18, "Te1": -0.61, "Te2": -0.64, "Te3": -0.66, "Te4": -0.59}, "mean_basin_volumes_Å3": {"Cu": 15.5, "Nb": 16.3, "Te": 31.6}}, "structure": {"cell": {"a": 3.765, "c": 14.209}, "sites": [["Cu", "1a", 0, 0, 0], ["Nb", "1a", 0, 0, 0.2159], ["Nb", "1b", "1/3", "2/3", 0.7017], ["Te", "1a", 0, 0, 0.5772], ["Te", "1a", 0, 0, 0.8259], ["Te", "1b", "1/3", "2/3", 0.0909], ["Te", "1b", "1/3", "2/3", 0.3417]], "relaxed_in": "r²SCAN+rVV10", "starting_structure": "a guess, made by putting other elements into a known structure and scaling its cell"}, "ground_state": {"method": "r²SCAN+rVV10", "program": "our DFT code", "energy_above_hull_meV_per_atom": 49, "magnetic_order": "none"}, "notes_on_the_results": {"notes": ["The remaining notes are on the crystal's structure and ground state.", "Another structure of this formula, one from the Materials Project in space group Pm, lies 31 meV per atom below the crystal."]}, "run_times": {"this_property": ["Our DFT code, r²SCAN+rVV10 single point with Bader charges (7 atoms, 768 k-points): 71 s on 4 vCPUs (Intel Xeon)."]}}